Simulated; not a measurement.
{"formula": "Ti3AuAl2", "space_group": "Cmmm", "property": "a calculation that gave no result", "of": {"calculation": "magnetocrystalline anisotropy", "settings": {"functional": "r2SCAN", "self-consistent": false}}, "method": {"name": "magnetocrystalline anisotropy, for the crystal as relaxed in r²SCAN", "program": "dft"}, "notes": ["The remaining notes are on the crystal's structure and ground state.", "r²SCAN can give a metal moments that are too large, or that the real one lacks, and can choose the wrong order."], "structure": {"cell": {"a": 3.922, "b": 11.832, "c": 4.229}, "sites": [["Ti", "2a", 0, 0, 0], ["Ti", "4i", 0, 0.331, 0], ["Au", "2c", 0.5, 0, 0.5], ["Al", "4j", 0, 0.1622, 0.5]], "relaxed_in": "r²SCAN", "starting_structure": "a calculated one from the Open Quantum Materials Database"}, "ground_state": {"method": "r²SCAN", "program": "dft", "energy_above_hull_meV_per_atom": 0, "magnetic_order": "antiferromagnetic"}, "notes_on_the_results": {"notes": ["The anisotropy is not settled, since the spins' response to spin–orbit coupling could not be solved."]}, "run_times": {"this_calculation": ["r²SCAN single point with force-theorem magnetic anisotropy, stopped by an error (12 atoms, 300 k-points, spin-polarised): 37 s on 16 vCPUs (AMD EPYC)."]}}